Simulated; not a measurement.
{"fragment": "RhH(PF3)4", "formula": "RhP4HF12", "covered_by": "PF3*, 3 in the cell, or 1.9 a nm²", "face": "Rh(111)", "about": "Part of a network of reactions for the thermal atomic layer deposition of Rh on itself. The slab was cut from the crystal at rev-vdW-DF2's lattice (a = 3.811 Å), and is 6.6 Å thick, with its lowest 50% of atoms held. In rev-vdW-DF2's tests of this slab with Cl, CO and an adatom, a finer k-mesh than the energies' moved an energy of adsorption by up to 0.01 eV (0.6%), a wider cell (where the site was the same) by 0.04 eV (2.1%), and more held layers by 0.06 eV (3.0%), where the percentages are of those energies' mean size. The clean slab has no moment in rev-vdW-DF2, but r²SCAN+rVV10 has a magnetic state that is 3 meV an atom lower, which isn't used.", "method": "Plane-wave PAW DFT in our DFT code. rev-vdW-DF2 made the structures and vibrations, from starts that learned potentials proposed, and r²SCAN+rVV10, optB88-vdW and RPBE are single points on those structures. optB88-vdW is close kin to rev-vdW-DF2, so their agreement shows little. RPBE has no dispersion, so it binds large fragments too weakly, to the slab and to each other. A star marks what is adsorbed. Energies are electronic, with no zero-point energy unless they say so. PET-MAD ran with D3 dispersion. The slab is Rh100, with its lowest 50 atoms held, in a cell of 1.57 nm² by 25 Å, with a dipole correction. Its k-mesh is 2×2 shifted for structures and 3×3 for energies, which are extrapolated from a Gaussian smearing of 0.2 eV. Each energy had a search for lower electronic states. rev-vdW-DF2's also tested for a magnet, and the other methods have spin only where it found one. In a bond or a structure the slab's atoms are marked (s) and the layer's (l), and z is from the slab's highest atom under the layer alone. Atoms count as bonded within 1.22 times the sum of their covalent radii plus 0.1 Å, and hollows of different stacking aren't told apart. Wavenumbers are with the slab held still, so by the reduced mass the stretch of a bond to one of its atoms is too low, by up to about half where that atom is much the lighter. The layer is held still too, so the stretch of a heavy atom's bond to one of its light atoms can be several times too low. The layer's copies are spectators, and whatever the equation names is added to them. Every structure has that same count, which stay whole on the slab but are arranged anew, and its energy is taken against the layer alone, as its own search arranged it, which needn't be the lowest way. What is added can squeeze the spectators into the rest of a small cell, which can cost more than on a wide face at this coverage. Only a metal atom that is added, bare or in a complex, may bond to spectators, and not if one of its ligands is their like. Any other bond to one counts as another species, and so as another step. Whether such a layer would form, or last at a process's temperature, isn't tested here.", "the_layer_alone_in_rev-vdW-DF2": {"copies_by_their_bonds": {"P to 1 Rh": 3}}, "known_errors": ["Against 9 binding energies of H, O and small molecules on Ru, Rh and Ir, derived from measurements, the mean absolute error was 0.33 eV (29% of the mean size) in rev-vdW-DF2, 0.49 (43%) in r²SCAN+rVV10, 0.33 (29%) in optB88-vdW and 0.29 (25%) in RPBE. In rev-vdW-DF2, all of them were too strong. RPBE's error is mostly that of NH₃ and two alkanes, which it binds too weakly or not at all. In rev-vdW-DF2, 7 differences between them of over 0.2 eV (0.61 on average) were 25% off, and 100% had the right sign. So rev-vdW-DF2 missed our pass mark (0.2 eV and 25%, with differences under 50% off and 85% right in sign). Trends between faces are barely tested. No measured case had a halogen, a precursor or a large ligand, or was on Mo or a compound.", "In all 26 whole reactions that were checked against tabulated enthalpies (of metal halides, carbonyls and RuO₄), all four methods put the way from the gaseous precursor to the film too far uphill, by a mean 1.6 to 1.9 eV a molecule (47% to 57% of the mean size). Their spread doesn't show this error, and how it's shared among the steps is unknown.", "That check is of clean faces. Among spectators only two values were checked, water's binding among O on Ru and CO's barrier to burning among O on Rh (with 0.44 of a layer, against the measured 0.5), and the mean absolute error was 0.18 eV (20% of the mean size) in rev-vdW-DF2, 0.33 (37%) in r²SCAN+rVV10, 0.18 (21%) in optB88-vdW and 0.27 (30%) in RPBE. These are too few for a pass.", "A lower arrangement may exist. A fragment that is no step's reactant has seldom had such a start.", "Of 161 random states and tops on covered faces, a search twice as long from another seed found one lower by over 0.1 eV for 29 (18%), by 1.12 eV at most, and only a higher one for 25. It found one for 1 of the 2 that had none.", "In 14 random cases with no spin in the narrower cells, VASP's r²SCAN+rVV10 gave the saddles' heights over their two ends within 0.008 eV of this program's on average (1.0% of their mean size), and 0.04 eV at worst."], "search": "The learned potential PET-MAD relaxed 56 starts, and then 48 changes to the lowest. The starts brought the free molecule down onto the layer or into a hole in it, or took its poses from the clean face, so a lower form may lie behind a barrier. Some were set aside, as it broke up (5 starts). Another learned potential relaxed the lowest again. DFT relaxed 4 of the proposed structures.", "reaction": "RhH(PF3)4(g) → RhH(PF3)4*", "its_energy_eV": {"covered": {"rev-vdW-DF2": -1.9, "r²SCAN+rVV10": -3.02, "optB88-vdW": -2.04, "RPBE": 1.05, "range": "4.07 eV, 203% of their mean size (1.12 eV without RPBE)", "signs": "differ, but only by RPBE's"}}, "entrance": "PET-MAD pressed the molecule through the layer onto the slab and lifted it off in several ways, and DFT relaxed only the highest point of the lowest one or two, with the height of its centre held and springs that keep its bonds from stretching far, which can raise it. A point whose layer then moved by over 0.8 Å is passed over, so the easiest way in may be lower. It lay 4.3 Å from the slab, and at -0.22 eV against the free molecule in rev-vdW-DF2. So no clear barrier over the gas was seen, but the potential may hide one further in. The layer moved by up to 0.5 Å in that relaxation, so a point further in may lie higher.", "in_rev-vdW-DF2": {"bonded": "Rh to 3 Rh; P to 1 Rh (×3); F to 1 Rh; H to 3 Rh", "bonded_on_the_clean_face": "Rh to 3 Rh; P to 1 Rh (×3); H to 3 Rh", "bonds_to_the_slab_Å": {"Rh1–Rh(s)": [2.85, 2.86, 2.87], "P7–Rh(s)": [2.25], "P11–Rh(s)": [2.26], "F12–Rh(s)": [2.37], "P15–Rh(s)": [2.26], "H18–Rh(s)": [1.78, 1.78, 1.79]}, "own_bonds_Å": {"Rh1–P3": 2.21, "F2–P3": 1.57, "P3–F4": 1.57, "P3–F5": 1.57, "Rh1–P7": 2.45, "F6–P7": 1.59, "P7–F8": 1.6, "P7–F9": 1.65, "Rh1–P11": 2.42, "F10–P11": 1.59, "P11–F12": 1.68, "P11–F13": 1.6, "Rh1–P15": 2.4, "F14–P15": 1.59, "P15–F16": 1.68, "P15–F17": 1.59, "Rh1–H18": 1.83}, "bader_charge_e": -0.45, "bader_charges_e": {"Rh1": -0.05, "F2": -0.78, "P3": 2.47, "F4": -0.78, "F5": -0.78, "F6": -0.79, "P7": 2.26, "F8": -0.79, "F9": -0.79, "F10": -0.79, "P11": 2.23, "F12": -0.78, "F13": -0.79, "F14": -0.79, "P15": 2.24, "F16": -0.78, "F17": -0.78}, "work_function_eV": {"the_layer_alone": 5.57, "with_it": 5.83}, "wavenumbers_cm-1": "37 44 47 49 55 61 86 90 91 104 106 108 130 143 145 151 163 166 170 174 185 202 205 207 228 230 255 308 310 316 360 361 389 391 395 486 488 490 501 552 562 607 747 750 763 793 801 807 842 853 853 1034 1185 1231", "to_the_nearest_spectators_Å": ["F10–F(l) 2.83", "F14–F(l) 2.86", "F9–P(l) 3.28"], "structure_Å": "Rh1 0.00 0.00 2.40; F2 -1.33 -0.44 5.36; P3 -0.02 0.00 4.61; F4 0.23 1.35 5.38; F5 1.00 -0.90 5.39; F6 1.25 2.56 3.08; P7 1.99 1.42 2.26; F8 2.71 0.54 3.38; F9 3.35 2.36 2.18; F10 -2.12 1.82 3.41; P11 -2.29 0.76 2.24; F12 -3.89 1.25 2.09; F13 -2.80 -0.56 2.97; F14 1.79 -2.21 3.03; P15 0.41 -2.36 2.25; F16 0.73 -4.00 2.10; F17 -0.64 -2.72 3.40; H18 0.02 0.01 0.57; Rh(s) 1.52 0.88 0.13; Rh(s) 0.05 -1.72 0.11; Rh(s) -1.50 0.84 0.12; Rh(s) -4.09 0.78 -0.22; F(l) -0.95 4.36 2.99; F(l) 4.66 -2.36 3.02; P(l) 4.00 5.57 2.13"}, "notes": ["RhH(PF3)4* is bound differently on the clean face (Rh to 3 Rh; P to 1 Rh (×3); H to 3 Rh), so the two faces' values are of unlike states."], "run_times": ["a search for a fragment's layers with the learned potential PET-MAD (144 atoms): 6,319 s on 16 vCPUs (Intel Xeon).", "anneals by molecular dynamics, and relaxations with a learned potential, and not DFT (112 atoms): 142 s on one shared H100.", "relaxations with a learned potential, and not DFT, 2 runs (112 to 130 atoms): 1 to 2 s each on one shared H100.", "rev-vdW-DF2 relaxation of a slab in our DFT code, 8 runs (112 to 130 atoms): 99 to 856 s each on 16 vCPUs (AMD EPYC, Intel Xeon).", "rev-vdW-DF2 single point on a slab in our DFT code, with a search for lower electronic states, 5 runs (112 to 130 atoms): 57 to 3,420 s each on 16 vCPUs (AMD EPYC, Intel Xeon).", "a search for a fragment's poses with the learned potential PET-MAD (118 atoms): 1,886 s on 16 vCPUs (AMD EPYC).", "a search for a fragment's poses among spectators with the learned potential PET-MAD (130 atoms): 1,843 s on 16 vCPUs (AMD EPYC).", "r²SCAN+rVV10 single point on a slab in our DFT code, with a search for lower electronic states, 4 runs (112 to 130 atoms): 379 to 1,282 s each on 16 vCPUs (AMD EPYC, Intel Xeon).", "optB88-vdW single point on a slab in our DFT code, with a search for lower electronic states, 4 runs (112 to 130 atoms): 168 to 273 s each on 16 vCPUs (AMD EPYC, Intel Xeon).", "RPBE single point on a slab in our DFT code, with a search for lower electronic states, 4 runs (112 to 130 atoms): 81 to 130 s each on 16 vCPUs (AMD EPYC).", "rev-vdW-DF2 force constants of an adsorbate by finite differences in our DFT code, 3 runs (130 atoms): 1,257 to 1,770 s each on 16 vCPUs (AMD EPYC, Intel Xeon).", "rev-vdW-DF2 relaxation with a molecule's height held in our DFT code, with the learned potential PET-MAD choosing the steps, 2 runs (130 atoms): 487 to 635 s each on 16 vCPUs (AMD EPYC, Intel Xeon).", "a run of our DFT code that needed more memory, 2 runs (112 to 130 atoms): 344 to 694 s each on 16 vCPUs (Intel Xeon).", "rev-vdW-DF2 single point on a slab in our DFT code, with a search for lower electronic states, 2 runs (112 to 130 atoms): 511 to 1,002 s each on 32 vCPUs (AMD EPYC, Intel Xeon)."]}